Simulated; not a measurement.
{"formula": "TiFeSb", "space_group": "F-43m", "property": "thermal expansion", "method": {"name": "the quasi-harmonic approximation to first order (Grüneisen's relation), by finite displacements in r²SCAN", "program": "The DFT code for the forces and stresses, with our own scripts for the phonons and their sums", "known_error": "In our test of r²SCAN on 24 metals, mostly elements, the mean coefficient near 300 K was typically 10% from the measured one, and nine in ten were within 27%."}, "notes": ["The phonons are frozen waves at 2 special wavevectors, in supercells of up to 12 atoms, with the crystal pulled and pushed by up to 0.8%.", "The modes and the stiffness are kept as at 0 K, so above 300 K a real crystal's coefficient usually rises further than these do.", "The full quasi-harmonic approximation, which lets the crystal soften as it swells and here, as a simplification, takes each frequency as a straight line in the strain, is no surer than the first order.", "In our test, a finer set of wavevectors typically moved the Grüneisen parameter of a group of modes by under 0.1, but by up to 0.4, and its mean frequency by up to 6%.", "The listed modes are at the volume of 0 K, and their Grüneisen parameters are for pressure from all sides. A single mode's is less sure than a group's, above all at a low frequency.", "Left out are defects, melting and other changes of phase, and any anharmonicity beyond the modes' shift with strain.", "The spins are held in their order of 0 K at every temperature, so the change of volume as that order is lost, as in Invar, is left out too, as is their heat capacity.", "In our test of r²SCAN on magnetic metals, the mean coefficient was 1% too high for Fe, 18% too high for Co, 19% too low for Ni (against values from memory), and 2.4 times the measured one for Cr, which is near its Néel point.", "A mean coefficient is over the directions, and at one temperature unless a range is named. The bulk moduli are Reuss's bound. Those at 0 and 300 K are the static lattice's at those temperatures' volumes, so they have only the softening that comes from swelling. The modes are grouped by frequency, and their Grüneisen parameters are weighted by heat capacity. Those, the thermal pressures and any compliances are at the volume of 0 K with zero-point motion, and the mean coefficient is the thermal pressure over three times the modulus there.", "Wavevectors q are in the reciprocal axes of the conventional cell.", "The values leave out spin–orbit coupling.", "The remaining notes are on the crystal's structure and ground state.", "r²SCAN puts the magnetic metals Cr, Fe and Co too low in energy beside many of their compounds, so one that has been made can seem unstable, most of all where that element is among its competing phases.", "r²SCAN can give a metal moments that are too large, or that the real one lacks, and can choose the wrong order."], "values": {"mean_linear_expansion_at_300_K_1e-6_per_K": 10.0, "mean_linear_expansion_by_temperature_1e-6_per_K": {"100 K": 6.0, "200 K": 9.2, "300 K": 10.0, "400 K": 10.4, "500 K": 10.5, "700 K": 10.7, "1000 K": 10.8, "1300 K": 10.8}, "mean_linear_expansion_from_300_to_1000_K_1e-6_per_K": 10.6, "fully_quasi_harmonic_expansion_at_300_K_1e-6_per_K": 10.5, "mean_gruneisen_parameter_at_300_K": 1.37, "mean_frequency_by_third_of_the_modes_cm-1": {"lowest": 112, "middle": 189, "highest": 247}, "gruneisen_parameter_by_third_of_the_modes": {"lowest": 1.1, "middle": 1.5, "highest": 1.6}, "part_of_mean_expansion_by_third_of_the_modes_1e-6_per_K": {"lowest": 2.6, "middle": 3.6, "highest": 3.8}, "thermal_pressure_at_300_K_MPa_per_K": 3.0, "zero_point_swelling_percent_of_volume": 0.45, "volume_at_300_K_Å3_per_atom": 18.17, "density_at_300_K_g_per_cm3": 6.87, "static_bulk_modulus_GPa": 101, "bulk_modulus_at_0_K_GPa": 99, "bulk_modulus_at_300_K_GPa": 96, "heat_capacity_at_constant_pressure_at_300_K_J_per_K_mol_atoms": 23.9, "specific_heat_at_300_K_J_per_g_K": 0.318, "electrons_part_of_heat_capacity_J_per_K_mol_atoms": 0.3, "calculated_wavevectors": [{"at": "q = (1/4, 1/4, 1/4)", "percent_of_zone": 25.0, "modes_as_cm-1_and_gruneisen_parameter": [[68, 1.3], [68, 1.3], [107, 1.3], [197, 1.55], [202, 1.68], [202, 1.68], [245, 1.48], [252, 1.6], [252, 1.6]]}, {"at": "q = (3/4, 1/4, 1/4)", "percent_of_zone": 75.0, "modes_as_cm-1_and_gruneisen_parameter": [[111, 1.0], [116, 0.8], [141, 1.1], [176, 1.46], [187, 1.52], [193, 1.39], [240, 1.72], [248, 1.72], [249, 1.57]]}]}, "structure": {"cell": {"a": 5.997}, "sites": [["Ti", "4a", 0, 0, 0], ["Fe", "4c", 0.25, 0.25, 0.25], ["Sb", "4b", 0.5, 0.5, 0.5]], "relaxed_in": "r²SCAN", "starting_structure": "a calculated one from the Materials Project"}, "ground_state": {"method": "r²SCAN", "program": "dft", "energy_above_hull_meV_per_atom": 22, "magnetic_order": "ferrimagnetic"}, "notes_on_the_results": {"notes": ["The wavevectors were chosen by the learned potential PET-OMat, which gives 8.8 × 10⁻⁶/K for the mean coefficient at 300 K, on a structure that the potential relaxed and DFT didn't. In our tests such a set typically missed a denser one's mean coefficient by 1%, and one time in ten by 4%.", "No mode at these wavevectors has a negative Grüneisen parameter.", "In DFT the crystal has no imaginary mode at the wavevectors that were calculated for these numbers, near the volume that zero-point motion gives it. The electrons are smeared by 0.25 eV, which can hide an instability that comes from states near the Fermi level. The crystal is stable throughout the zone in the learned potential PET-OMat, on a structure that the potential relaxed and DFT didn't.", "A separate calculation of its harmonic spectrum, by frozen waves, found no imaginary mode at its own wavevectors."]}, "run_times": {"this_property": ["The learned potential PET-OMat, relaxation, and quasi-harmonic phonons in supercells (3-atom unit cell): 26 s on 4 vCPUs (Intel Xeon).", "r²SCAN single point, 6 runs (3 atoms, 14×14×14 k-mesh, spin-polarised): 15 to 38 s each on 4 vCPUs (Intel Xeon), summing to 2.8 min.", "r²SCAN single point, 18 runs (12 atoms, 128 k-points, spin-polarised): 19 to 65 s each on 16 vCPUs, summing to 11 min.", "Together these used 3.2 vCPU-hours."]}}